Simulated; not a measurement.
{"material": "amorphous SiO₂/largely crystalline HfO₂ with an oxide layer of 75% Zr and 25% Ce", "family": "dipole layers between amorphous silica and largely crystalline hafnia", "design": {"dopant": "Ce", "codopant": "Zr", "share": 75}, "added_cations_1e14_per_cm2": {"Ce": 1.81, "Zr": 5.44}, "method": "Learned potentials made this structure. NEP89 quenched the two films, and PET-MAD relaxed them, and then, with every mass set to 25 u, melted the middle of the stack at 5000 K, held it at 3200 K for 4.5 ps, cooled it to 1400 K in 9 ps and then to 100 K, and relaxed it. r²SCAN at 500 eV (PAW, Γ point, dipole correction) then relaxed it for up to 12 steps, towards 0.12 eV/Å. Atoms tagged 0 stayed where the potentials put them, and those tagged 2 moved as one body. The undoped stacks' and crystalline oxides' values were calculated beforehand in the DFT code, with the same PAW files. A threshold shift is the vacuum step of a blank, which is the same stack with a layer of HfO₂, less this stack's.", "check_against_measurements": "This method missed its check: for six elements, differences between mean shifts were 0.32 V off, where 0.25 was allowed and predicting no change gives 0.44. That supports a large change's direction, and not its size. The other quantities are unchecked. No measured shift was compared for Ce. No measured shift was compared for Zr.", "limits": "There is no silicon channel, gate metal or fixed charge, and the layer was put at the interface by hand. The potentials have no explicit long-range electrostatics. PET-MAD's energies favour large dipoles more than r²SCAN's do, so it probably exaggerates differences between layers. The slab's free faces can set its gap. The melt's height is fixed by an assumed volume for each oxide, which the added thickness mostly repeats.", "note": "This is one small glass. Its step scatters from glass to glass by 0.6 to 1.2 V, depending on the layer, so only the mean of many is a prediction. A state's shares are as the DFT code divides it among the atoms, and another division would give other shares.", "zero_of_the_shifts": "The blank only adds HfO₂ to HfO₂, which should shift nothing, yet its vacuum step lies 0.26 ± 0.05 V from that of the stack with no layer, for an unknown cause. So the zero of these shifts is unsure by about that much, and those from the blank were mostly more negative than the measured ones.", "threshold_shift_of_all_cells_V": {"mean": -0.289, "standard_error": 0.06, "cells": 124, "mean_from_the_stack_with_no_layer": -0.02}, "r2SCAN": {"vacuum_step_hafnia_less_silica_eV": -0.145, "slab_gap_eV": 1.793, "highest_filled_state_shares": {"O": 0.94, "Si": 0.0, "Hf": 0.05, "Zr": 0.0, "Ce": 0.0}, "lowest_empty_state_shares": {"O": 0.04, "Si": 0.0, "Hf": 0.0, "Zr": 0.0, "Ce": 0.96}, "threshold_shift_V": -1.375, "largest_force_left_eV_per_angstrom": 0.106, "dopants": {"Ce": {"effective_coordination_number": 3.77, "oxygen_bond_angstrom": 2.185, "share_of_its_oxygens_on_Si": 0.14, "share_of_its_oxygens_on_Hf": 0.29}, "Zr": {"effective_coordination_number": 5.9, "oxygen_bond_angstrom": 2.12, "share_of_its_oxygens_on_Si": 0.37, "share_of_its_oxygens_on_Hf": 0.48}}, "Si_O_Si_bridges": 41, "oxygens_on_one_Si": 13, "O_O_bonds": 0}, "structure_from_the_learned_potentials": {"cell_angstrom": [10.5, 10.5, 29.0], "elements": "O Si O Si O O O Si O O Si Si O O Si Si O Si O Si O O O O O O Si O O Si Si O Si O O O O O O O O O Si O Si Si Si Si O O O O O O O O Si Si O O O O Si Si O O Si O O O O Si O O Hf O Hf O O O O O O O Hf Hf O Hf O O O O O O O O O O O Hf O Hf O O O Hf Hf O Hf O Hf O O O O Hf O O O O O Hf Hf Hf O Hf O Hf O O O O O Hf Hf O Hf Hf Hf O Hf O Hf O O Zr Zr O Zr Ce O O O O O O Zr O Zr O Zr O O O O O O Ce", "tags": "100110101110011100010110001110011100100000011001011110001000101100111110121121111111111222122111222222212111222122212121222111112221211222211122111111111111111111111111", "positions_angstrom": [[1.706, 8.437, 14.01], [8.084, 5.656, 6.543], [2.458, 1.23, 7.74], [1.805, 1.872, 14.041], [4.122, 6.316, 9.922], [4.621, 7.228, 5.448], [2.258, 2.866, 9.874], [8.967, 0.831, 7.128], [3.753, 7.157, 12.546], [6.104, 8.851, 10.823], [2.743, 3.319, 11.394], [7.81, 8.662, 6.745], [7.625, 8.585, 8.378], [8.63, 6.635, 10.807], [3.158, 6.434, 11.279], [6.836, 9.436, 9.53], [8.011, 5.58, 8.172], [2.859, 3.557, 5.71], [8.404, 7.239, 6.216], [8.831, 6.385, 12.452], [5.014, 1.647, 7.186], [4.251, 7.352, 15.406], [8.855, 4.683, 12.578], [6.356, 9.006, 6.113], [0.539, 3.223, 7.908], [4.599, 8.04, 7.912], [5.725, 2.395, 11.106], [9.076, 4.233, 10.043], [7.717, 7.169, 13.35], [5.016, 5.669, 5.862], [3.93, 6.607, 8.338], [6.824, 3.498, 11.533], [1.266, 7.325, 9.206], [2.634, 4.907, 11.56], [9.648, 1.973, 6.179], [4.716, 5.544, 7.44], [10.414, 0.004, 11.008], [10.43, 6.488, 8.896], [6.643, 5.344, 5.778], [5.637, 10.237, 8.702], [2.336, 6.854, 8.096], [2.965, 3.714, 7.322], [6.07, 1.26, 8.333], [5.877, 2.321, 9.5], [5.408, 9.897, 11.911], [10.417, 3.417, 6.389], [4.815, 8.59, 6.382], [8.842, 0.474, 11.486], [9.85, 0.458, 8.422], [8.032, 10.405, 10.147], [6.43, 10.065, 17.85], [1.889, 2.596, 12.567], [1.807, 7.201, 10.695], [3.967, 4.629, 5.116], [7.546, 1.38, 7.686], [0.984, 8.976, 8.988], [6.625, 0.943, 16.88], [3.644, 0.997, 6.598], [3.87, 9.921, 6.167], [9.304, 4.615, 6.159], [4.282, 2.88, 11.558], [1.226, 3.705, 5.407], [9.035, 5.765, 9.46], [8.433, 3.609, 11.411], [8.76, 9.914, 6.34], [3.258, 1.998, 5.351], [0.062, 10.112, 9.509], [5.828, 9.405, 13.398], [6.018, 0.912, 11.679], [9.734, 10.135, 17.959], [8.968, 2.087, 11.545], [2.073, 2.758, 8.274], [3.822, 9.848, 11.95], [3.211, 8.981, 22.063], [8.587, 3.502, 18.484], [8.38, 7.577, 20.239], [1.459, 7.866, 22.348], [1.541, 7.631, 19.923], [9.1, 6.188, 15.756], [1.253, 5.541, 15.258], [1.246, 0.169, 16.607], [8.47, 2.359, 20.233], [3.036, 2.212, 18.102], [8.261, 10.212, 19.972], [3.243, 0.817, 19.716], [3.245, 6.318, 19.733], [4.908, 10.29, 20.128], [10.21, 10.454, 23.451], [8.458, 4.051, 23.877], [4.957, 4.051, 23.884], [6.795, 4.47, 17.968], [8.461, 1.245, 23.826], [1.461, 9.305, 23.875], [4.963, 7.382, 20.31], [7.621, 0.519, 15.68], [1.447, 5.08, 20.091], [10.209, 8.981, 22.062], [8.458, 9.303, 23.877], [4.959, 6.494, 23.827], [3.211, 5.201, 23.453], [10.206, 1.204, 21.866], [3.211, 10.45, 23.454], [1.456, 6.495, 23.82], [2.411, 2.639, 15.359], [1.455, 1.246, 23.823], [10.035, 0.838, 19.802], [10.219, 6.218, 19.698], [2.883, 4.792, 18.006], [6.709, 10.452, 23.453], [3.212, 3.731, 22.062], [8.458, 2.615, 22.351], [4.34, 9.865, 15.648], [6.705, 3.732, 22.064], [3.211, 1.204, 21.871], [4.96, 9.302, 23.88], [1.411, 3.556, 18.751], [6.704, 6.455, 21.871], [3.289, 9.971, 18.016], [6.707, 8.983, 22.061], [1.328, 10.354, 19.726], [10.209, 6.453, 21.867], [8.458, 7.866, 22.351], [6.708, 5.2, 23.455], [1.179, 9.066, 18.08], [8.45, 5.08, 19.861], [8.25, 8.707, 18.581], [5.207, 1.751, 16.716], [3.169, 0.906, 16.283], [1.462, 4.053, 23.877], [3.21, 6.454, 21.869], [4.963, 1.245, 23.829], [5.011, 2.327, 19.915], [8.46, 6.492, 23.821], [4.772, 3.666, 17.986], [6.58, 6.077, 19.753], [10.21, 3.729, 22.062], [4.959, 7.864, 22.352], [1.461, 2.615, 22.35], [10.21, 5.201, 23.45], [10.347, 2.202, 18.422], [6.504, 0.857, 19.846], [10.286, 4.739, 18.156], [4.958, 2.614, 22.354], [6.708, 1.206, 21.869], [7.326, 1.816, 18.077], [7.642, 9.049, 14.289], [2.976, 6.056, 16.268], [1.598, 7.716, 16.64], [0.301, 7.521, 14.966], [6.776, 5.888, 15.844], [6.718, 7.322, 18.166], [10.233, 6.742, 13.124], [1.6, 2.33, 20.308], [9.558, 9.232, 15.233], [0.191, 1.712, 14.385], [7.534, 4.319, 14.951], [4.925, 8.591, 17.085], [3.731, 7.199, 17.956], [9.858, 0.74, 16.003], [6.709, 8.224, 15.85], [3.563, 8.896, 13.788], [4.736, 4.812, 16.311], [4.865, 4.953, 19.597], [9.984, 7.686, 18.283], [9.198, 2.783, 16.376], [8.461, 10.232, 12.804], [2.671, 0.504, 14.201], [9.783, 4.315, 15.066]]}, "structure_after_r2SCAN": {"cell_angstrom": [10.5, 10.5, 29.0], "elements": "O Si O Si O O O Si O O Si Si O O Si Si O Si O Si O O O O O O Si O O Si Si O Si O O O O O O O O O Si O Si Si Si Si O O O O O O O O Si Si O O O O Si Si O O Si O O O O Si O O Hf O Hf O O O O O O O Hf Hf O Hf O O O O O O O O O O O Hf O Hf O O O Hf Hf O Hf O Hf O O O O Hf O O O O O Hf Hf Hf O Hf O Hf O O O O O Hf Hf O Hf Hf Hf O Hf O Hf O O Zr Zr O Zr Ce O O O O O O Zr O Zr O Zr O O O O O O Ce", "tags": "100110101110011100010110001110011100100000011001011110001000101100111110121121111111111222122111222222212111222122212121222111112221211222211122111111111111111111111111", "positions_angstrom": [[1.707, 8.148, 13.86], [8.084, 5.656, 6.543], [2.458, 1.23, 7.74], [1.709, 1.667, 13.967], [4.118, 6.211, 9.888], [4.621, 7.228, 5.448], [2.251, 2.805, 9.87], [8.967, 0.831, 7.128], [3.857, 6.965, 12.47], [6.133, 8.81, 10.791], [2.708, 3.246, 11.397], [7.81, 8.662, 6.745], [7.625, 8.585, 8.378], [8.461, 6.554, 10.701], [3.148, 6.32, 11.225], [6.842, 9.44, 9.518], [8.011, 5.58, 8.172], [2.859, 3.557, 5.71], [8.404, 7.239, 6.216], [8.681, 6.316, 12.328], [5.014, 1.647, 7.186], [4.22, 6.955, 15.234], [8.914, 4.638, 12.475], [6.356, 9.006, 6.113], [0.539, 3.223, 7.908], [4.599, 8.04, 7.912], [5.701, 2.372, 11.102], [9.106, 4.169, 9.974], [7.467, 6.905, 13.22], [5.016, 5.669, 5.862], [3.93, 6.607, 8.338], [6.84, 3.454, 11.493], [1.267, 7.328, 9.206], [2.535, 4.833, 11.522], [9.648, 1.973, 6.179], [4.716, 5.544, 7.44], [10.396, -0.036, 11.009], [10.43, 6.488, 8.896], [6.643, 5.344, 5.778], [5.637, 10.237, 8.702], [2.336, 6.854, 8.096], [2.965, 3.714, 7.322], [6.07, 1.26, 8.333], [5.837, 2.317, 9.494], [5.384, 9.839, 11.858], [10.417, 3.417, 6.389], [4.815, 8.59, 6.382], [8.828, 0.428, 11.483], [9.85, 0.458, 8.422], [8.012, 10.439, 10.123], [6.229, 9.665, 17.601], [1.847, 2.487, 12.54], [1.84, 7.174, 10.68], [3.967, 4.629, 5.116], [7.546, 1.38, 7.686], [0.984, 8.976, 8.988], [6.457, 0.536, 16.654], [3.644, 0.997, 6.598], [3.87, 9.921, 6.167], [9.304, 4.615, 6.159], [4.27, 2.891, 11.572], [1.226, 3.705, 5.407], [9.037, 5.722, 9.428], [8.447, 3.552, 11.34], [8.76, 9.914, 6.34], [3.258, 1.998, 5.351], [0.069, 10.115, 9.504], [5.784, 9.317, 13.33], [5.95, 0.875, 11.653], [9.614, 9.647, 17.744], [8.983, 2.042, 11.55], [2.073, 2.758, 8.274], [3.804, 9.705, 11.818], [3.038, 8.468, 21.767], [8.38, 3.069, 18.179], [8.196, 7.093, 19.934], [1.285, 7.354, 22.052], [1.37, 7.14, 19.627], [9.0, 5.903, 15.408], [1.125, 5.245, 14.897], [1.131, -0.247, 16.406], [8.427, 1.919, 19.92], [2.91, 1.736, 17.901], [8.105, 9.747, 19.688], [3.107, 0.311, 19.478], [3.076, 5.804, 19.452], [4.75, 9.748, 19.86], [10.036, 9.941, 23.155], [8.284, 3.539, 23.581], [4.783, 3.538, 23.589], [6.612, 4.033, 17.712], [8.287, 0.733, 23.53], [1.288, 8.793, 23.579], [4.79, 6.876, 20.017], [7.517, 0.155, 15.503], [1.276, 4.573, 19.762], [10.035, 8.469, 21.766], [8.284, 8.791, 23.581], [4.785, 5.981, 23.532], [3.037, 4.688, 23.157], [10.032, 0.691, 21.571], [3.038, 9.938, 23.158], [1.282, 5.983, 23.524], [2.289, 2.359, 15.333], [1.281, 0.734, 23.528], [9.898, 0.402, 19.502], [10.053, 5.72, 19.404], [2.707, 4.321, 17.667], [6.536, 9.939, 23.158], [3.038, 3.219, 21.766], [8.284, 2.103, 22.055], [4.208, 9.482, 15.473], [6.532, 3.22, 21.768], [3.037, 0.692, 21.575], [4.786, 8.79, 23.585], [1.25, 3.063, 18.406], [6.53, 5.942, 21.576], [3.156, 9.493, 17.786], [6.533, 8.47, 21.765], [1.188, 9.871, 19.489], [10.035, 5.941, 21.571], [8.284, 7.354, 22.055], [6.534, 4.688, 23.159], [1.019, 8.579, 17.889], [8.29, 4.622, 19.556], [8.098, 8.236, 18.305], [5.069, 1.373, 16.449], [3.014, 0.491, 16.12], [1.288, 3.541, 23.581], [3.037, 5.942, 21.574], [4.789, 0.732, 23.534], [4.842, 1.799, 19.697], [8.287, 5.98, 23.525], [4.624, 3.254, 17.639], [6.397, 5.601, 19.448], [10.036, 3.217, 21.766], [4.785, 7.352, 22.056], [1.287, 2.103, 22.054], [10.036, 4.689, 23.154], [10.221, 1.634, 17.924], [6.322, 0.34, 19.583], [10.122, 4.247, 17.826], [4.784, 2.102, 22.058], [6.534, 0.694, 21.574], [7.158, 1.376, 17.859], [7.598, 8.838, 14.181], [2.849, 5.648, 15.991], [1.498, 7.305, 16.418], [0.22, 7.264, 14.741], [6.55, 5.63, 15.388], [6.51, 6.898, 17.89], [10.04, 6.951, 12.831], [1.285, 1.842, 19.982], [9.487, 8.94, 15.096], [0.1, 1.488, 14.295], [7.367, 4.057, 14.607], [4.768, 8.162, 16.925], [3.58, 6.714, 17.708], [9.764, 0.476, 15.958], [6.643, 7.919, 15.666], [3.528, 8.686, 13.619], [4.604, 4.426, 16.003], [4.676, 4.452, 19.307], [9.819, 7.194, 17.998], [8.895, 2.476, 16.118], [8.41, 10.131, 12.75], [2.572, 0.291, 14.032], [9.647, 4.001, 14.885]]}, "run_times": ["melt and quench of 2 cells with the learned potential PET-MAD, 64 runs (168 atoms): 2,177 to 7,781 s each on 4 vCPUs (AMD EPYC, Intel Xeon).", "r²SCAN relaxation, 128 runs (168 atoms): 385 to 3,536 s each on 16 vCPUs (AMD EPYC, Intel Xeon).", "HSE06 single point, 4 runs (168 atoms): 550 to 2,776 s each on 16 vCPUs (AMD EPYC, Intel Xeon)."]}